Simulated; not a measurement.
{"material": "amorphous Sb₁₁Te₅₉Se₃₀", "nominal_atomic_percent": {"Sb": 11.0, "Se": 30.0, "Te": 59.0}, "how_its_cells_were_made": "A learned potential (a NEP) cooled 6 melts of about 100 atoms (starting temperature 1200 K) at 0.7 K/ps, under 0.3 GPa, and another, PET-MAD, annealed them. VASP, in r²SCAN+rVV10 without spin, then relaxed each glass's atoms and volume at 0 K. The melts were cooled under a load, which was chosen to bring six trial glasses near their measured densities. So fast a quench leaves more disorder than a real glass has, and the composition may really crystallise or unmix.", "cell": "Number 1 of 6. One cell's values scatter about the glass's.", "atoms_in_the_cell": {"Sb": 10, "Se": 29, "Te": 57}, "structure": {"method": "A learned potential's quench, last relaxed in r²SCAN+rVV10 by our DFT code.", "cubic_cell_side_angstrom": 14.837, "positions_angstrom": {"Sb": [[3.07, 10.25, 4.87], [0.56, 9.9, 9.61], [2.01, 11.91, 1.79], [5.9, 11.45, 12.98], [9.2, 10.34, 12.18], [13.25, 13.98, 5.75], [9.8, 12.27, 7.49], [10.06, 4.9, 9.44], [12.18, 7.68, 11.03], [12.71, 9.81, 6.5]], "Se": [[0.87, 10.27, 3.53], [8.93, 9.32, 8.01], [10.42, 0.68, 12.4], [12.74, 11.59, 4.31], [11.52, 5.25, 11.71], [8.05, 6.46, 10.06], [11.69, 7.54, 8.43], [1.3, 14.23, 2.64], [3.12, 9.28, 9.31], [4.53, 10.39, 0.45], [12.91, 10.78, 11.59], [8.24, 11.63, 14.22], [4.02, 8.23, 3.46], [13.32, 7.2, 3.12], [4.58, 6.89, 7.04], [9.36, 12.58, 10.68], [7.16, 7.53, 0.79], [14.82, 7.56, 10.74], [1.52, 4.62, 7.17], [6.89, 9.37, 11.65], [0.34, 9.29, 7.07], [10.25, 0.08, 6.95], [3.69, 2.63, 13.28], [0.97, 13.54, 5.81], [3.75, 8.12, 12.48], [6.78, 4.18, 0.57], [13.01, 1.08, 3.91], [12.35, 11.73, 8.18], [4.06, 12.17, 3.49]], "Te": [[2.9, 5.37, 9.29], [3.93, 8.0, 0.22], [8.65, 2.33, 9.56], [4.56, 5.69, 12.28], [12.23, 4.17, 6.26], [10.05, 14.64, 3.3], [12.81, 0.07, 1.34], [6.2, 0.56, 1.53], [6.52, 10.34, 7.99], [6.9, 13.37, 10.73], [4.4, 3.25, 0.8], [3.55, 13.33, 10.36], [0.58, 0.31, 0.26], [7.47, 1.8, 5.52], [7.65, 13.25, 2.69], [6.96, 12.03, 5.75], [5.37, 14.64, 7.51], [10.1, 11.42, 4.73], [8.87, 5.41, 6.45], [10.47, 5.55, 0.67], [9.4, 8.14, 5.74], [2.59, 6.25, 5.35], [13.73, 5.98, 7.67], [14.36, 9.61, 13.46], [5.58, 0.82, 12.45], [0.72, 5.61, 14.28], [1.06, 7.83, 1.0], [11.0, 6.18, 3.29], [4.56, 13.9, 14.68], [3.75, 2.95, 4.61], [8.99, 2.37, 3.32], [3.51, 11.5, 8.15], [13.65, 13.39, 11.68], [5.1, 0.48, 4.6], [14.76, 5.0, 3.91], [6.7, 5.82, 2.73], [10.73, 8.18, 14.27], [1.05, 2.18, 4.48], [0.82, 4.21, 10.74], [0.62, 3.64, 1.57], [1.01, 14.59, 8.27], [11.94, 2.85, 0.62], [13.54, 11.24, 0.64], [11.01, 9.93, 1.44], [6.11, 4.95, 6.16], [2.6, 11.82, 12.36], [7.35, 5.67, 12.41], [14.07, 1.51, 12.42], [6.07, 3.05, 10.33], [7.61, 9.61, 2.23], [11.67, 13.54, 13.59], [6.5, 8.34, 4.46], [11.55, 0.85, 8.97], [9.54, 1.94, 14.39], [1.55, 1.52, 10.91], [13.88, 1.71, 7.59], [4.17, 2.11, 8.47]]}}, "density": {"method": "The volume that VASP's r²SCAN+rVV10 gave after the learned potential's quench.", "known_error": "It was about 4% under the measured density in 32 chalcogenide glasses and films.", "g_per_cm3": 5.48}, "thermal_conductivity": {"method": "Calculated by the harmonic theory of Allen and Feldman, in r²SCAN+rVV10 without spin, by our plane-wave PAW DFT code. That relaxed the cell's atoms again at its volume, to 0.003 eV/Å, and found its force constants by perturbation theory, at 300 eV and Γ. They were interpolated to 4×4×4 wavevectors. The long-ranged forces of the Born charges are left out in this cell, where the filled and empty levels at that k-point, which may be a defect's, lie within 0.5 eV, and the levels there are smeared by 0.05 eV. A mode's diffusivity sums its couplings to the others by the heat flux, and we gave that sum's delta function a Gaussian's standard deviation of 0.28 meV, which is four spacings of the lower half of the modes. The modes have Bose–Einstein statistics, and the structure is frozen at every temperature. Anharmonicity, the long free paths of sound waves, any electrons' heat and a film's interfaces are left out.", "known_error": "It usually reads low, and it failed its check on changes. For about 35 chalcogenide glasses and films at room temperature, it gave a median of about 0.75 of the measured value, and 0.6 to 1.15 for eight in ten. Most bulk selenides read about 0.7, as did Ge₂Sb₂Te₅, the best-measured film, while one laboratory's films and two Te-rich glasses mostly read high. It followed the changes among bulk Ge–Ga–Se glasses, but among like tellurides it did worse than assuming none. Other temperatures are unchecked, and many such glasses soften or crystallise below 600 K.", "cautions": ["Some of these results are doubtful; see the notes after them."], "at_300_k_w_per_m_k": 0.143, "along_x_y_and_z_at_300_k_w_per_m_k": [0.142, 0.147, 0.139], "by_temperature_w_per_m_k": {"100 K": 0.135, "150 K": 0.14, "200 K": 0.142, "250 K": 0.143, "300 K": 0.143, "400 K": 0.144, "500 K": 0.144, "600 K": 0.144}, "notes_on_the_results": {"cautions": ["In this cell, some interpolated modes away from Γ are imaginary, and are left out."]}}, "run_times": ["r²SCAN+rVV10 relaxation, perturbation theory and Allen–Feldman sums in our DFT code (96 atoms): 1,017 s on 16 vCPUs (AMD EPYC)."]}